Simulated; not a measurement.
{"formula": "BaAu2Se2", "space_group": "I4_1/amd", "property": "Mössbauer parameters", "of": {"nucleus": "197Au"}, "method": {"name": "r²SCAN+rVV10", "program": "dft", "known_error": "Those of linear gold(I) were 11 to 38% too small, and those of square-planar gold(III) up to 1.9 mm/s off, most of all where the measured one is near zero."}, "notes": ["Spin–orbit coupling is left out, which can move the gradients at and beside Au. In our tests it moved some heavy elements' by next to nothing, and Bi's in Bi₂Se₃ by over half.", "The remaining notes are on the crystal's structure and ground state.", "The gap in r²SCAN+rVV10 is typically 20 to 30% too narrow, by our tests."], "values": {"sites": {"Au": {"isomer_shift_mm_per_s": null, "quadrupole_splitting_mm_per_s": -4.78, "Vzz_1e21_V_per_m2": -44.6, "asymmetry": 0.26, "Vzz_axis": "towards a neighbouring Se"}}}, "structure": {"origin_choice": 2, "cell": {"a": 6.562, "c": 13.436}, "sites": [["Ba", "4a", 0, 0.75, 0.125], ["Au", "8d", 0, 0, 0.5], ["Se", "8e", 0, 0.25, 0.1169]], "relaxed_in": "r²SCAN+rVV10", "starting_structure": "a calculated one, made by putting other elements into a structure from the Materials Project or the Crystallography Open Database and relaxing it with the learned potential PET-OMat"}, "ground_state": {"method": "r²SCAN+rVV10", "program": "dft", "energy_above_hull_meV_per_atom": 22, "magnetic_order": "none"}, "notes_on_the_results": {"notes": ["The parameters are for atoms at rest. Velocities are for the γ ray of 77.3 keV. The splitting has the sign of eQVzz, for the ground level's tabulated quadrupole moment Q of +547 mb (Stone, IAEA, INDC(NDS)-0833, 2021).", "At Au the isomer shift comes out as +1.95 mm/s.", "By Löwdin's projections in the DFT code, Au's d orbitals hold 9.72 electrons, and dxy + dx²−y² − (dxz + dyz)/2 − dz² is +0.20, with z along the axis of Vzz. These counts move charge from anions to cations, so they compare only between sites with like neighbours, and to about 0.03 electron. A positive imbalance makes Vzz more positive, but uneven p orbitals, which aren't counted, often outweigh it.", "The isomer shift is against a source in Pt, from the density at the nucleus by a straight line that is fitted to the measured shifts of 12 sites. It misses those by nearly a fifth of their range, so the shift isn't given as a value."]}, "run_times": {"this_property": ["r²SCAN+rVV10 single point with electric field gradients (10 atoms, 147 k-points): 9 s on 4 vCPUs (Intel Xeon).", "r²SCAN+rVV10 single point (10 atoms, 147 k-points): 28 s on 4 vCPUs (AMD EPYC).", "Together these used 2.5 vCPU-minutes."]}}